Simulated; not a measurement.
{"formula": "Cu2GeSeS2", "space_group": "Imm2", "property": "Bader charges", "method": {"name": "r²SCAN, with Bader's analysis of the density", "program": "our DFT code", "known_error": "In our tests on over 100 crystals, our DFT code's and VASP's mean charges of an element differed by 0.01 e in the median, and by about 0.3 e at most, in perchlorates, where our DFT code's match a calculation with all the electrons."}, "notes": ["A Bader charge is not an oxidation state: in a salt it's usually smaller, and in an alloy it also counts how the atoms share the space.", "Our own script averages the atoms' charges, and gives any maximum of the density on a bond between two like atoms of a non-metal or metalloid to those atoms.", "Electrons between the atoms, as in an electride, count as an atom's unless the density has a maximum there.", "The remaining notes are on the crystal's structure and ground state.", "r²SCAN puts Cu's and Ag's filled d levels too high, so such a compound's gap is typically 0.6 to 1.1 eV too narrow, and can close."], "structure": {"cell": {"a": 3.83, "b": 11.264, "c": 5.378}, "sites": [["Cu", "4d", 0, 0.323, 0], ["Ge", "2a", 0, 0, 0.057], ["Se", "2b", 0, 0.5, 0.2689], ["S", "4d", 0, 0.1684, 0.2734]], "relaxed_in": "r²SCAN", "starting_structure": "a calculated one, made by putting other elements into a structure from the Materials Project or the Crystallography Open Database and relaxing it with the learned potential PET-OMat"}, "values": {"mean_charges_e": {"Cu": 0.52, "Ge": 1.14, "Se": -0.57, "S": -0.81}, "mean_basin_volumes_Å3": {"Cu": 14.0, "Ge": 14.9, "Se": 26.9, "S": 23.1}}, "ground_state": {"method": "r²SCAN", "program": "our DFT code", "energy_above_hull_meV_per_atom": 2, "magnetic_order": "none"}, "run_times": {"this_property": ["Our DFT code, r²SCAN single point with Bader charges (6 atoms, 960 k-points): 39 s on 4 vCPUs (AMD EPYC)."]}}